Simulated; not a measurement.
{"formula": "LaYAgAu", "space_group": "F-43m", "property": "plasma frequency and Fermi velocity", "method": {"name": "r²SCAN", "program": "The DFT code and BoltzTraP2 26.3.1", "known_error": "In our tests on 28 metals, its plasma frequencies missed the measured ones by 13% in the median and were mostly too high, most of all in the magnets Fe and FeSn, at 1.7 and 2.6 times the measured."}, "notes": ["BoltzTraP2 interpolated the bands from 455 irreducible k-points. The sums over the Fermi surface are at 300 K, without spin–orbit coupling. The plasma frequency is Drude's, unscreened. All electrons are taken to have one mean free path λ, which isn't calculated. Correlations that make electrons heavier are left out."], "values": {"plasma_frequency_eV": 4.43, "rms_fermi_velocity_1e5_m_per_s": 5.55, "resistivity_times_mean_free_path_1e-16_ohm_m2": 14.5}, "structure": {"cell": {"a": 7.407}, "sites": [["La", "4a", 0, 0, 0], ["Y", "4b", 0.5, 0.5, 0.5], ["Ag", "4c", 0.25, 0.25, 0.25], ["Au", "4d", 0.75, 0.75, 0.75]], "relaxed_in": "r²SCAN", "starting_structure": "a calculated one from the Open Quantum Materials Database"}, "ground_state": {"method": "r²SCAN", "program": "dft", "energy_above_hull_meV_per_atom": 51, "magnetic_order": "none"}, "notes_on_the_results": {"notes": ["On their own k-mesh, these sums have 0.62 states per eV and atom at the Fermi level."]}, "run_times": {"this_property": ["r²SCAN single point with band energies, 7 runs (4 atoms, 432 k-points): from 12 s (bands at 35 k-points) to 41 s (bands at 320 k-points) on 4 vCPUs (Intel Xeon), summing to 3.4 min.", "BoltzTraP2, band interpolation and Boltzmann transport, 4 runs (4 atoms, 4 bands): from 4 s (35 irreducible k-points) to 7 s (455 irreducible k-points) on 4 vCPUs (AMD EPYC), summing to 22 s.", "Together these used 15 vCPU-minutes."]}}